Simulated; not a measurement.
{"material": "A free film of cubic (Fm-3m) HfO2 with (100) faces, 4 layers of cations thick, at its crystal's own lattice, bare", "series": ["A free film of HfO2 with faces that come from the fluorite cube's {100}, 4 layers of cations thick, at its crystal's own lattice, bare. What changes is the phase and its face.", "A free film of cubic (Fm-3m) HfO2 with (100) faces, at its crystal's own lattice, bare. What changes is the thickness.", "A free film of a compound in the phase cubic (Fm-3m) with (100) faces, 4 layers of cations thick, at its crystal's own lattice, bare. What changes is the compound."], "method": "Plane-wave PAW DFT in VASP 6.6.1, with static nuclei and a 600 eV cutoff, on a neutral periodic film of Hf8O16 with 14 Å of vacuum and a dipole correction. It was cut from the crystal's r²SCAN+rVV10 structure (indexed on a cell of 5.040, 5.040 and 5.040 Å at 90.0°, 90.0° and 90.0°), with a face of 5.040 × 5.040 Å at 90.0°. Energies are on a 2×2 k-mesh that is shifted off Γ. Levels are on a 2×2 one with Γ, which can miss a band's edge, and so are HSE06's energies, as differences from r²SCAN+rVV10's. One-shot HSE06 is HSE06's energy and levels on r²SCAN+rVV10's orbitals, without self-consistency. There is no vibrational energy, substrate or electrode. The learned potential PET-MAD, with an electrostatic term of ours, relaxed 173 arrangements of a face on 1 cut between the layers of cations, with the inside held, and then 41 whole films. It also relaxed 4 starts made from the forms that like films take at another thickness or strain, in a smaller cell or in a like compound. With steps from PET-MAD, r²SCAN+rVV10 relaxed 4 structures, and this is the lowest. The others ended +1.21, +2.92 and +2.92 eV from it. One that only DFT keeps may have little or no barrier against leaving its phase. No larger cell was searched, and no other phase unless this film or a like one fell into it. Every atom was free, with no symmetry. The other functionals' values are single points on that structure and on its crystal's. By our own marks, a film keeps its phase if at most a twentieth of its middle layers' bonds break, as few are new, and as vectors they lie within 0.11 Å of the crystal's on average. A bond that moves by over 1.2 Å counts as broken.", "known_errors": ["r²SCAN+rVV10's bare surface energies, as means over Wulff shapes, against 17 measured on oxides, nearly all by calorimetry on powders: 28% off on average (our mark is 25%), and 7 are too large in size; the changes between them are 79% off (mark 50%), and 37 of 49 go the right way. This missed our marks. The measurements disagree too: monoclinic ZrO2 has 3.45 J/m² by its heat of solution (Radha et al., 2009), and 1.93 by that of adsorbing water (Drazin and Castro, 2015).", "r²SCAN+rVV10's shifts of the outer atoms, against 18 from diffraction on TiO2, Al2O3, MgO and ZnO: 64% off on average (our mark is 40%), and 12 are too large in size; 16 of 18 have the right sign. This missed our marks.", "The crystals' ionisation energies in HSE06, one-shot or self-consistent, against 9 from photoemission on oxides and GaN: 7% off on average (our mark is 10%), and 3 are too large in size; the changes between them are 71% off (mark 50%), and 24 of 27 go the right way. This missed our marks.", "A search with twice the effort, from another seed, found a lower form, by over 0.02 J/m², in 0 of 40 bare films that keep their phase. The largest gain was 0.00 J/m², or 0% of their mean surface energy.", "The records give the forms so found, but a film with no such start may have missed as much.", "In PBEsol, Quantum ESPRESSO's energies for each area differ from VASP's by 1.1% on average, in 82 of our bare films.", "On average over the 348 of our bare HfO2 films that had both, one-shot HSE06 differs from self-consistent HSE06 by 0.3% in the energy for each area, +0.05 eV (+0.6%) in the ionisation energy and +0.13 eV (+2.5%) in the gap.", "Another code, our DFT code, with its own PAW files, puts the polar, antipolar and tetragonal crystals' r²SCAN+rVV10 energies over the monoclinic's within 2.1 meV per cation of VASP's, and within 3.5%."], "doubts": ["Some of these results are doubtful; see the notes after them."], "thickness_at_the_crystal's_density_nm": 1.01, "r²SCAN+rVV10_phase": "Of the 48 bonds that its middle has as cut, it has broken 6, and it has made 0 new. As vectors they lie 0.58 Å from the crystal's. The coordination there is 6.1. So it has left its phase, as it was cut. Of the compound's crystals that we calculated, each turned and strained to fit, the nearest to its middle is monoclinic (P2₁/c), with the atoms a root-mean-square 0.28 Å off, and the next is non-polar orthorhombic (Pbcn), at 0.30 Å. That is no close fit.", "energies": {"about": "The film's energy over that of its crystal, for the area of its two faces, so it's their mean.", "excess_energy_J_per_m2": {"r²SCAN+rVV10": 1.486, "r²SCAN": 1.161, "PBEsol": 1.167, "LDA": 1.51, "one-shot HSE06": 0.996, "HSE06": 0.992, "spread_as_percent_of_the_main_value": 35}, "the_compound's_usual_phase": "monoclinic (P2₁/c)", "the_film's_energy_over_that_phase's_crystal_meV_per_cation": {"r²SCAN+rVV10": 792.0, "r²SCAN": 693.4, "PBEsol": 665.8, "LDA": 764.4, "one-shot HSE06": 632.8, "HSE06": 630.3}, "its_own_crystal's_part_of_that_meV_per_cation": {"r²SCAN+rVV10": 203.1, "r²SCAN": 233.2, "PBEsol": 203.4, "LDA": 166.0, "one-shot HSE06": 238.1, "HSE06": 237.2}}, "r²SCAN+rVV10_stress": {"about": "The film's stress beyond its crystal's, as the mean of its two faces. It's positive where a face would shrink, and x is along the cell's first axis.", "excess_stress_N_per_m": {"xx": 0.18, "yy": 0.17, "xy": 5.71}}, "levels_eV": {"the_top's_vacuum_over_the_bottom's": {"r²SCAN+rVV10": 0.0, "r²SCAN": 0.0, "PBEsol": 0.0, "LDA": 0.0, "HSE06": 0.0}, "about_the_edges": "Against the vacuum beside each face. The film's own edges are its last filled and first empty levels, wherever in the film they lie.", "the_film's_own_edges": {"r²SCAN+rVV10": {"top": {"ionisation_energy": 7.61, "electron_affinity": 3.33}, "bottom": {"ionisation_energy": 7.61, "electron_affinity": 3.33}, "gap": 4.27}, "one-shot HSE06": {"top": {"ionisation_energy": 8.38, "electron_affinity": 2.88}, "bottom": {"ionisation_energy": 8.38, "electron_affinity": 2.88}, "gap": 5.49}, "HSE06": {"top": {"ionisation_energy": 8.33, "electron_affinity": 2.96}, "bottom": {"ionisation_energy": 8.33, "electron_affinity": 2.96}, "gap": 5.37}}}, "r²SCAN+rVV10_structure": {"about": "Coordinations are Hoppe's effective ones, with their weighted bond lengths. An anion's charge is Bader's, with its hydrogens'. A face's anions are those down to 1.2 Å under its outer layer of cations.", "space_group_within_0.05_A": "P-1", "its_cut_leaves_two_like_faces": true, "the_crystal": {"coordination": 8.0, "bond_A": 2.182, "bader_charge_e": 2.7, "anions": ["8 O on 4 cations at 2.18 Å, -1.35 e"]}, "layers_of_cations_from_the_top": {"coordination": [4.8, 6.1, 6.1, 4.8], "bond_A": [2.039, 2.092, 2.092, 2.039], "bader_charge_e": [2.58, 2.64, 2.64, 2.58]}, "spacings_between_them_A": [2.677, 2.68, 2.677], "their_changes_from_the_crystal's_percent": [6.2, 6.4, 6.2], "each_face's_anions_and_any_foreign_ones_inside": {"top": ["2 O on 2 cations at 2.01 Å, -1.27 e", "1 O on 3 cations at 2.05 Å, -1.28 e", "1 O on 4 cations at 2.22 Å, -1.35 e"], "bottom": ["2 O on 2 cations at 2.01 Å, -1.27 e", "1 O on 3 cations at 2.05 Å, -1.28 e", "1 O on 4 cations at 2.22 Å, -1.35 e"]}, "cell_A": [[5.04, 0.0, 0.0], [0.0, 5.04, 0.0], [0.0, 0.0, 24.1]], "fractional_positions": {"O": "0.2671 0.8484 0.7087; 0.7745 0.3116 0.7001; 0.2657 0.3582 0.6358; 0.7317 0.7722 0.6242; 0.2285 0.8372 0.5998; 0.6957 0.2443 0.5866; 0.1980 0.3013 0.5253; 0.7364 0.6972 0.5102; 0.2386 0.7761 0.4898; 0.7771 0.1718 0.4747; 0.2794 0.2289 0.4134; 0.7465 0.6359 0.4002; 0.2434 0.7009 0.3758; 0.7094 0.1149 0.3642; 0.2006 0.1614 0.2999; 0.7080 0.6246 0.2913", "Hf": "0.0192 0.6015 0.6713; 0.5133 0.0756 0.6621; 0.4515 0.5472 0.5630; 0.9489 0.0008 0.5482; 0.0262 0.4723 0.4518; 0.5235 0.9259 0.4370; 0.4617 0.3975 0.3379; 0.9558 0.8715 0.3288"}}, "notes_on_the_results": {"doubts": ["This film has left the phase that it was cut from, so its values are those of what it became, and its energy for each area isn't that phase's surface energy. "]}, "run_times": ["a crystal's r²SCAN+rVV10 relaxation in VASP, with steps from PET-MAD, 6 runs (12 atoms): 264 to 519 s each on 8 vCPUs (AMD EPYC).", "a search of the faces with the learned potential PET-MAD, 2 runs (24 atoms): 141 to 177 s each on 16 vCPUs (AMD EPYC, Intel Xeon).", "a film's r²SCAN+rVV10 relaxation in VASP, with steps from PET-MAD, 5 runs (24 atoms): 363 to 2,151 s each on 16 vCPUs (Intel Xeon).", "relaxations with the learned potential PET-MAD (24 atoms): 62 s on 8 vCPUs (AMD EPYC).", "a film's single points in VASP, in r²SCAN+rVV10, r²SCAN, PBEsol and the LDA, with Bader's charges by critic2 (24 atoms): 374 s on 16 vCPUs (AMD EPYC).", "a film's one-shot HSE06 single point in VASP, after one in r²SCAN+rVV10 (24 atoms): 148 s on 16 vCPUs (AMD EPYC).", "a film's HSE06 single point in VASP, after one in r²SCAN+rVV10 (24 atoms): 3,098 s on 16 vCPUs (Intel Xeon).", "a crystal's single points in VASP, in r²SCAN+rVV10, r²SCAN, PBEsol and the LDA, with Bader's charges by critic2, 2 runs (12 atoms): 157 to 262 s each on 8 vCPUs (AMD EPYC).", "a crystal's one-shot HSE06 single point in VASP, after one in r²SCAN+rVV10, 3 runs (12 atoms): 78 to 137 s each on 8 vCPUs (AMD EPYC, Intel Xeon).", "a crystal's HSE06 single point in VASP, after one in r²SCAN+rVV10 (12 atoms): 852 s on 16 vCPUs (AMD EPYC).", "a crystal's HSE06 single point in VASP, after one in r²SCAN+rVV10, 2 runs (12 atoms): 523 to 583 s each on 32 vCPUs (AMD EPYC, Intel Xeon).", "a crystal's r²SCAN+rVV10 relaxation in VASP, with steps from PET-MAD, 3 runs (12 to 24 atoms): 415 to 482 s each on 16 vCPUs (AMD EPYC).", "a crystal's single points in VASP, in r²SCAN+rVV10, r²SCAN, PBEsol and the LDA, with Bader's charges by critic2 (12 atoms): 176 s on 16 vCPUs (AMD EPYC)."]}